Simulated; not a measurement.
{"fragment": "Al(CH3CH(CH2)CH3)Cp", "formula": "AlC9H14", "abbreviations": {"CH3CH(CH2)CH3": "isobutyl, C4H9", "Cp": "cyclopentadienyl, C5H5"}, "face": "RuAl(100)", "about": "Part of a network of reactions for the thermal atomic layer deposition of RuAl on itself. The slab was cut from the crystal at rev-vdW-DF2's lattice (a = 2.993 Å), and is 8.8 Å thick, with its lowest 57% of atoms held and Al outermost. In rev-vdW-DF2 it had the lowest surface energy of 8 endings of 5 low-index faces that aren't polar, each in its smallest cell, at chemical potentials midway between those of the film's equilibria with its two neighbouring solids. In rev-vdW-DF2's tests of this slab with Cl, CO and an adatom, a finer k-mesh than the energies' moved an energy of adsorption by up to 0.02 eV (0.9%), a wider cell (where the site was the same) by 0.02 eV (0.9%), and more held layers by 0.02 eV (1.2%), where the percentages are of those energies' mean size.", "method": "Plane-wave PAW DFT. rev-vdW-DF2 made the structures and vibrations, from starts that learned potentials proposed, and r²SCAN+rVV10, optB88-vdW and RPBE are single points on those structures. optB88-vdW is close kin to rev-vdW-DF2, so their agreement shows little, and RPBE has no dispersion, so it binds large fragments too weakly. A star marks what is adsorbed. Each fragment is alone in its cell on a clean face, where a film that grows is crowded and rough. Energies are electronic, with no zero-point energy unless they say so. The slab is Al72Ru54, with its lowest 72 atoms held, in a cell of 1.61 nm² by 27.5 Å, with a dipole correction. Its k-mesh is 2×2 shifted for structures and 3×3 for energies, which are extrapolated from a Gaussian smearing of 0.2 eV. Each energy had a search for lower electronic states. rev-vdW-DF2's also tested for a magnet, and the other methods have spin only where it found one. Free molecules and solids were relaxed in rev-vdW-DF2 too, in cells and meshes of their own, and each method has one cutoff for them and the slab. Atoms count as bonded within 1.22 times the sum of their covalent radii plus 0.1 Å, and hollows of different stacking aren't told apart. Wavenumbers are with the slab held still, so by the reduced mass the stretch of a bond to one of its atoms is too low, by up to about half where that atom is much the lighter.", "search": "The learned potential PET-MAD relaxed 112 starts, which were made by docking it at random sites. It then tried 96 changes to the lowest. Another learned potential relaxed 144 more starts. DFT relaxed 4 of the proposed structures.", "known_errors": ["Against 9 binding energies of H, O and small molecules on Ru, Rh and Ir, derived from measurements, the mean absolute error was 0.33 eV (29% of the mean size) in rev-vdW-DF2, 0.49 (43%) in r²SCAN+rVV10, 0.33 (29%) in optB88-vdW and 0.29 (25%) in RPBE. In rev-vdW-DF2, all of them were too strong. RPBE's error is mostly that of NH₃ and two alkanes, which it binds too weakly or not at all. In rev-vdW-DF2, 7 differences between them of over 0.2 eV (0.61 on average) were 25% off, and 100% had the right sign. So rev-vdW-DF2 missed our pass mark (0.2 eV and 25%, with differences under 50% off and 85% right in sign). Trends between faces are barely tested. No measured case had a halogen, a precursor or a large ligand, or was on Mo or a compound.", "In all 26 whole reactions that were checked against tabulated enthalpies (of metal halides, carbonyls and RuO₄), all four methods put the way from the gaseous precursor to the film too far uphill, by a mean 1.6 to 1.9 eV a molecule (47% to 57% of the mean size). Their spread doesn't show this error, and how it's shared among the steps is unknown.", "A random 75 early fragments were searched again, about three times as hard and from another seed. In rev-vdW-DF2 that found a state over 0.1 eV lower (3% of a mean formation energy) in 6 of them, by at most 0.8 eV. The larger ones among them had had about 50 to 65 starts on PET-MAD, where later ones have 112."], "first_starts_that_became_something_else_on_PET-MAD": {"Al(Cp)* + CH3CH(CH2)CH3*": 1}, "formation_energy_eV": {"reaction": "Al(solid) + 9 CH4(g) → Al(CH3CH(CH2)CH3)(Cp)* + 11 H2(g)", "rev-vdW-DF2": 7.19, "r²SCAN+rVV10": 8.29, "optB88-vdW": 7.01, "RPBE": 9.87, "range": "2.86 eV, 35% of their mean size (1.28 eV without RPBE)", "signs": "agree"}, "in_rev-vdW-DF2": {"bonded": "Al to 4 Al and 1 Ru; C to 1 Al (×4)", "bonds_to_the_slab_Å": {"Al1–Ru(s)": [2.52], "Al1–Al(s)": [2.54, 2.54, 2.93, 2.93], "C15–Al(s)": [2.27], "C17–Al(s)": [2.3], "C21–Al(s)": [2.22], "C23–Al(s)": [2.26]}, "own_bonds_Å": {"Al1–C2": 1.99, "C2–C5": 1.54, "C5–C7": 1.53, "C5–C11": 1.53, "Al1–C15": 2.13, "C15–C17": 1.53, "C17–C19": 1.4, "C19–C21": 1.42, "Al1–C23": 2.15, "C15–C23": 1.61, "C21–C23": 1.55}, "bader_charge_e": -1.11, "bader_charges_e": {"Al1": 2.01, "C2": -0.66, "C5": 0.07, "C7": 0.02, "C11": 0.01, "C15": -0.78, "C17": -0.36, "C19": -0.07, "C21": -0.42, "C23": -0.78}, "work_function_eV": {"clean": 3.39, "with_it": 3.35}, "d_band_centre_of_the_bonded_atoms_when_clean_eV": -1.23, "largest_move_of_a_slab_atom_Å": 0.34, "wavenumbers_cm-1": "34 52 71 94 106 117 169 181 200 232 236 250 269 272 287 350 362 380 428 514 531 600 623 645 707 731 743 799 817 885 890 911 931 937 939 969 989 1032 1038 1042 1052 1136 1163 1170 1174 1215 1237 1276 1296 1328 1344 1362 1385 1420 1428 1435 1446 1449 2695 2882 2884 2907 2916 2923 2925 2980 2984 2989 2994 3021 3052 3072", "poses_and_their_eV_above_it_on_the_structures_mesh": [["Al to 4 Al and 1 Ru; C to 1 Al (×4)", 0.0], ["Al to 4 Al and 1 Ru; C to 1 Al (×4)", 0.06]], "structure_Å": "Al1 0.00 0.00 1.60; C2 -0.83 -0.86 3.19; H3 -0.49 -0.38 4.12; H4 -1.92 -0.67 3.13; C5 -0.59 -2.38 3.28; H6 -0.76 -2.83 2.27; C7 -1.58 -3.08 4.21; H8 -2.62 -2.90 3.89; H9 -1.42 -4.17 4.24; H10 -1.48 -2.69 5.24; C11 0.85 -2.70 3.67; H12 1.58 -2.27 2.96; H13 1.08 -2.30 4.67; H14 1.03 -3.79 3.70; C15 0.74 1.89 2.24; H16 0.15 1.85 3.18; C17 1.52 3.21 2.23; H18 1.04 4.12 2.62; C19 2.87 2.94 2.45; H20 3.61 3.72 2.66; C21 3.21 1.59 2.18; H22 4.09 1.15 2.66; C23 1.90 0.77 2.24; H24 1.89 0.19 3.18; Ru(s) -0.19 -0.19 -0.91; Al(s) -0.14 2.09 0.17; Al(s) 2.09 -0.14 0.17; Al(s) -2.44 -0.22 0.00; Al(s) -0.22 -2.44 0.00; Al(s) 1.89 3.97 0.09; Al(s) 3.97 1.89 0.12"}, "run_times": ["a search for a fragment's poses with the learned potential PET-MAD (150 atoms): 1,267 s on 16 vCPUs (Intel Xeon).", "relaxations with a learned potential, and not DFT (150 atoms): 41 s on one shared H100.", "rev-vdW-DF2 relaxation of a slab, 5 runs (126 to 150 atoms): 84 to 1,159 s each on 16 vCPUs (AMD EPYC, Intel Xeon).", "rev-vdW-DF2 single point on a slab, with a search for lower electronic states, 3 runs (126 to 150 atoms): 52 to 442 s each on 16 vCPUs (AMD EPYC).", "r²SCAN+rVV10 single point on a slab, with a search for lower electronic states, 2 runs (126 to 150 atoms): 205 to 325 s each on 16 vCPUs (AMD EPYC).", "optB88-vdW single point on a slab, with a search for lower electronic states, 2 runs (126 to 150 atoms): 91 to 170 s each on 16 vCPUs (AMD EPYC, Intel Xeon).", "RPBE single point on a slab, with a search for lower electronic states, 2 runs (126 to 150 atoms): 63 to 263 s each on 16 vCPUs (AMD EPYC, Intel Xeon).", "rev-vdW-DF2 force constants of an adsorbate by finite differences in the DFT code, 4 runs (150 atoms): 804 to 1,074 s each on 16 vCPUs (AMD EPYC)."]}